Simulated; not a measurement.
{"formula": "AgSiF5", "space_group": "C2/c", "property": "Bader charges", "method": {"name": "r²SCAN, with Bader's analysis of the density", "program": "our DFT code", "known_error": "In our tests on over 100 crystals, our DFT code's and VASP's mean charges of an element differed by 0.01 e in the median, and by about 0.3 e at most, in perchlorates, where our DFT code's match a calculation with all the electrons."}, "notes": ["A Bader charge is not an oxidation state: in a salt it's usually smaller, and in an alloy it also counts how the atoms share the space.", "Our own script averages the atoms' charges, and gives any maximum of the density on a bond between two like atoms of a non-metal or metalloid to those atoms.", "The remaining notes are on the crystal's structure and ground state.", "r²SCAN puts Cu's and Ag's filled d levels too high, so such a compound's gap is typically 1 to 2 eV too narrow, and can close."], "structure": {"cell": {"a": 8.419, "b": 6.61, "c": 7.034, "beta": 112.15}, "sites": [["Ag", "4e", 0, 0.4816, 0.25], ["Si", "4a", 0, 0, 0], ["F", "4e", 0, 0.053, 0.25], ["F", "8f", 0.0684, 0.2349, -0.0064], ["F", "8f", 0.1998, 0.0803, 0.6046]], "relaxed_in": "r²SCAN", "starting_structure": "a calculated one from the Alexandria database"}, "values": {"mean_charges_e": {"Ag": 0.85, "Si": 3.42, "F": -0.85}, "mean_basin_volumes_Å3": {"Ag": 20.2, "Si": 2.3, "F": 13.6}}, "ground_state": {"method": "r²SCAN", "program": "our DFT code", "energy_above_hull_meV_per_atom": 40, "magnetic_order": "none"}, "run_times": {"this_property": ["Our DFT code, r²SCAN single point with Bader charges (14 atoms, 245 k-points): 7 s on 16 vCPUs (AMD EPYC)."]}}